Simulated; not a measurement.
{"formula": "LaPdSn2", "space_group": "Cmcm", "property": "electric field gradients and quadrupole couplings", "method": {"name": "r²SCAN", "program": "dft", "known_error": "In our tests on 74 crystals, 83 quadrupole couplings of various elements lay typically 10% from the measured ones, and within 25% four times in five, though small ones can be far off."}, "notes": ["The gradients are for atoms at rest. Vzz is the tensor's principal value of largest size. A coupling is the size of eQVzz/h, for the isotope's tabulated quadrupole moment Q (Stone, IAEA, INDC(NDS)-0833, 2021). A site's number counts its element's sites in the structure's order.", "Spin–orbit coupling is left out, which can move the gradients at and beside Sn. In our tests it moved some heavy elements' by next to nothing, and Bi's in Bi₂Se₃ by over half."], "caution": "Some of these results are doubtful; see the notes after them.", "structure": {"cell": {"a": 4.553, "b": 19.24, "c": 4.634}, "sites": [["La", "4c", 0, 0.1081, 0.25], ["Pd", "4c", 0, 0.323, 0.25], ["Sn", "4c", 0, 0.458, 0.25], ["Sn", "4c", 0, 0.7488, 0.25]], "relaxed_in": "r²SCAN", "starting_structure": "a calculated one from the Materials Project"}, "values": {"sites": {"La": {"Vzz_1e21_V_per_m2": 5.17, "asymmetry": 0.51, "Vzz_axis": "along b", "isotope": "139La", "quadrupole_coupling_size_MHz": 25.7, "highest_NQR_line_MHz": 5.37}, "Pd": {"Vzz_1e21_V_per_m2": null}, "Sn1": {"Vzz_1e21_V_per_m2": 10.2, "asymmetry": 0.23}, "Sn2": {"Vzz_1e21_V_per_m2": -15.6, "asymmetry": 0.04}}}, "ground_state": {"method": "r²SCAN", "program": "dft", "energy_above_hull_meV_per_atom": 0, "magnetic_order": "none"}, "notes_on_the_results": {"notes": ["In 10²¹ V/m², Vzz comes out as −0.89 (asymmetry 0.76) at Pd. That isn't given as a value, since it's what is left of large parts that cancel, on which our codes have disagreed.", "At Sn1 and Sn2, a coarser mesh of k-points may change the gradient by up to a quarter, or by 0.04 × 10²¹ V/m² where it is small."]}, "run_times": {"this_property": ["r²SCAN single point with electric field gradients, 2 runs (8 atoms): 11 s (1,050 k-points) and 38 s (1,944 k-points) on 16 vCPUs."]}}